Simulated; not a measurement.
{"property": "adsorption energy beyond DFT", "adsorbate": "HNMe2", "adsorbate_name": "dimethylamine", "adsorbate_formula": "C2H7N", "surface": "bare W(110)", "series": ["Adsorption of ammonia and the methylamines on bare W(110), changing the number of methyl groups", "Adsorption of the secondary amines on bare W(110), changing the alkyl groups", "Adsorption of HNMe2 on the close-packed faces of bare metals, changing the metal", "Adsorption of HNMe2 on the metals, nitrides and oxides that meet in selective deposition, changing the surface"], "definition": "The energy of the slab with one adsorbate, less those of the relaxed clean slab and the free adsorbate, so that a negative one means binding. It has no zero-point, thermal or spin–orbit term.", "slab": "The slab was cut from the bulk crystal, with 4 atomic layers. The lowest 2 are held at the bulk's places. Its cell has 64 W, and one adsorbate on one side, which is 0.88 per nm².", "structures": "A value beyond DFT is from single points on r²SCAN+rVV10's lattice and structures, and not at its own minimum. The structure with the adsorbate is the lowest found in which it stays whole, from poses that learned potentials proposed. Its N is bonded to 1 W of the surface.", "methods": {"RPA": "Exact exchange and the RPA's correlation on PBEsol's orbitals, with PAW, cutoffs of 570 eV for the orbitals and 200 eV for the response, and the DFT code's own corrections for that cutoff and for the mesh. It takes the whole slab, without spin, in a cell 24 Å high, with a shifted 2×2 mesh, and the free adsorbate in a box. The slab has Fermi–Dirac smearing of 0.1 eV.", "the functionals": "Plane-wave PAW DFT, with a dipole correction and Gaussian smearing of 0.2 eV, extrapolated to none. r²SCAN+rVV10 relaxed the slabs at a cutoff of 570 eV with a Γ-centred 3×3 mesh. rev-vdW-DF2 and vdW-DF2 each relaxed the lowest structure and its references again, with no search of its own (so a looser form may be lower in it) and with the slab scaled to its own lattice, at 510 eV (570 for vdW-DF2). The free adsorbate is in a box, at Γ with 0.01 eV of smearing, relaxed from a conformer that the learned potential OrbMol chose. The DFT code's cutoffs are the middle of a smooth edge, and its single points have its search for lower electronic states. The slab's runs have no spin."}, "known_errors": {"beyond DFT": "This sort of face and adsorbate is unchecked against measurements. Against 16 measured energies of NH₃ and small organic molecules on Cu, Ag, Au and Pt, RPA erred by 0.12 eV (18%) on average, and missed our marks for changes between like cases; r²SCAN+rVV10 erred by 0.22 eV (31%) in the same cases. In tests of convergence alone, a finer mesh or a higher response cutoff moved the RPA by 0.01 eV (1%) on average.", "the functionals": "Against 16 measured energies of NH₃ and small organic molecules on Cu, Ag, Au and Pt, r²SCAN+rVV10 failed our check. It missed them by 0.22 eV on average (31% of their mean), always binding too strongly, and changes between like cases by 0.22 eV (42%). The other methods' errors in the energies were 11% in rev-vdW-DF2, 34% in vdW-DF2 and 55% in RPBE (4 cases). Against the RPA on its own structures, on Cu, Ru, Mo and TiN, r²SCAN+rVV10 bound molecules more strongly by 0.42 eV on average (44%, in 38 cases), and atoms and radicals by 0.45 eV (12%, in 17). rev-vdW-DF2 did so by 21% and 13%. In 70 random cases, two searches that were at least as thorough as this one differed by over 0.05 eV in five (by up to 1.2 eV, or about 50%), and in a sixth only one of them found a minimum with the molecule whole. So a lower structure is missed in a few per cent or more. In 25 cases, 1.3 to 2 times the area moved the energy by 0.02 eV on average (1%), and 0.19 at most. On ten metallic faces two more held layers moved CO's and O's energies by 0.06 eV on average (2%), and by 0.13 at most."}, "adsorption_energy_eV": {"RPA": -1.36, "r²SCAN+rVV10": -1.57, "rev-vdW-DF2": -1.4, "vdW-DF2": -1.04}, "agreement": "All the methods agree on the sign.", "structure": {"about": "In Å, from the slab's nearest atom, with z along the outward normal.", "cell_ang": [[10.951, 0.0, 0.0], [-3.65, 10.325, 0.0], [0.0, 0.0, 28.0]], "adsorbate": ["C 0.10 -1.31 2.99", "N 0.11 0.01 2.31", "C -0.81 0.93 3.01", "H 0.87 -1.95 2.55", "H 0.30 -1.18 4.05", "H -0.88 -1.77 2.85", "H 1.05 0.39 2.39", "H -0.70 1.94 2.60", "H -0.59 0.94 4.08", "H -1.84 0.60 2.85"], "nearest_atoms_of_the_slab": ["W 0.00 0.00 0.00", "W 0.92 -2.60 -0.16", "W -0.90 2.59 -0.16", "W 2.77 0.01 -0.16", "W -2.74 -0.01 -0.16", "W -1.82 -2.59 -0.16", "W 1.85 2.59 -0.15", "W 3.66 -2.58 -0.14", "W -3.64 2.58 -0.14", "W 1.84 -5.16 -0.14"]}, "run_times": ["the RPA on PBEsol's orbitals, in the DFT code, 2 runs (64 to 74 atoms): 236 to 257 s each on one H200.", "the RPA on PBEsol's orbitals, for the free adsorbate, in the DFT code (10 atoms): 26 s on one H100."]}